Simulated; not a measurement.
{"material": "amorphous ZnSnO₃", "defect": "Ga in place of Zn", "method": "These results are calculated by density functional theory, in the hybrid HSE06 unless a key names another functional. The film is modelled by 6 periodic cells, with no surface, which were chosen from 8 for a low energy and a wide gap. First the learned potential PET-MAD-S 1.6 quenched them from the melt at about 60 K/ps, with springs to keep hot anions from pairing. r²SCAN then aged each by keeping whichever of over 100 local disturbances lowered it, and r²SCAN+rVV10 relaxed it to zero stress. Plain r²SCAN then relaxed its atoms once more. Each site is a random Zn atom of a cell. The film only relaxes about the defect, and isn't melted or annealed with it, so an impurity that was there during growth may be bonded otherwise. Our plane-wave PAW DFT code relaxed each charge at fixed volume and spin, first in r²SCAN (500 eV) from distorted starts and from the neighbouring charges' structures, and then in HSE06 (450 eV) from the best of those, at the k-point (¼, ¼, ¼), with Γ too for the band edges. Spin–orbit coupling and zero-point motion are left out. Charged cells have Kumagai and Oba's correction, and vertical levels that of Gake et al., both in our own code, with the film's dielectric constants from perturbation theory in r²SCAN, at Γ in one to three of its cells.", "known_error": "In our tests, mostly on vacancies, H and main-group guests in oxides and nitrides, a site's thermodynamic level in HSE06 moved by 0.05 eV in VASP at the same structures (root mean square), by 0.2 in a cell four times as large, and by 0.2 with 60% more starts, which moved a mean of six sites by 0.1. Most hardly moved, and a few by 1 eV or more. Those starts moved HSE06's vertical levels by 0.4 eV, and formation energies in both HSE06 and r²SCAN by 0.2, apart from two sites in Si₃N₄. Where we compared them, HSE06's gaps of such cells lay from about 1.5 eV under measured ones (SiO₂ and AlN) to about 1 over (Nb₂O₅), so whether a level near an edge is in a real film's gap isn't settled.", "check_against_measurements": "In HSE06, eleven vertical levels in amorphous oxides were 0.9 eV from measured absorption, photoemission and detrapping energies (root mean square), which misses our bar of 0.6, though an absorption also has the attraction that these leave out. The error in a change was 1.2 eV, against 2.1 for predicting none. HSE06's thermodynamic levels in two silicate glasses failed against redox potentials in melts: under 80% of pairs were in order, and changes were worse than predicting none. A melt compensates each charge and these cells don't, and the errors follow the defect's charge, by about 1 eV for each unit.", "warnings": [], "definitions": "A level is the Fermi level at which two relaxed charges are equal in energy, whatever barrier lies between them. A vertical level keeps the atoms of its first charge, and has no attraction between electron and hole. Each method's edges are its own highest filled and lowest empty levels of the same cell with nothing added. They can be tail states, and they and the film's own traps can lie on the miscoordinated atoms that a fast quench leaves. U is the level at which a charge gains an electron less that at which it loses one. It is given only at sites where every carrier is on or beside the defect, and the spin on the Ga changes in both steps with no bond between anions made or broken, so its mean needn't be the difference of the mean levels. A carrier counts as spread if under about half of it lies in a sphere of 15 atoms' volume. So small a cell can't hold a shallow, hydrogen-like state. A state with no unpaired electron is spin-restricted. Each method has its own state of each charge, which is the lowest that it found, except that one with a spread carrier has to be 0.7 eV lower to count, and one with a carrier trapped elsewhere 0.5 eV. Charges that weren't tried can be lower, as the film itself can trap further carriers. A bond is any contact within 0.45 Å of the covalent radii's sum that no third atom bridges at over 80°. Formation energies have the Fermi level at the method's own valence edge, and exchange atoms with α-Ga and hcp Zn. They leave out what the glass itself gained, where undoing the defect shows a gain. If the Ga held all the change, its formal valence would be the charge plus 2. An atom's spin or share is that in its Voronoi cell.", "charges_tried": ["+1", "0", "−1"], "site": "6 of 6", "place_angstrom": [8.22, 10.15, 8.62], "bonds_of_the_Zn_that_was_there_in_r2scan": "O at 1.88, O at 1.95, O at 1.96, O at 2.03 Å", "the_host_cells_atoms_by_number_of_bonds_in_r2scan": {"O": {"3": 43, "4": 20}, "Sn": {"5": 6, "6": 15}, "Zn": {"4": 16, "5": 5}}, "structure_before_relaxing_made_from_the_r2scan_host": {"lattice_angstrom": [[10.931, -0.06, -0.038], [-0.057, 10.764, -0.009], [-0.039, -0.009, 11.216]], "positions_angstrom": {"O1": [8.85, 0.82, 0.41], "O2": [0.03, 9.98, 2.48], "O3": [3.78, 0.92, 6.0], "O4": [9.13, 6.54, 5.35], "O5": [6.94, 2.47, 2.72], "O6": [0.09, 7.4, 3.5], "O7": [7.5, 9.18, 10.05], "O8": [3.66, 3.14, 4.32], "O9": [6.67, 7.82, 4.94], "O10": [1.49, 5.23, 7.82], "O11": [2.49, 6.38, 4.69], "O12": [9.9, 8.09, 0.79], "O13": [5.19, 1.1, 9.05], "O14": [1.04, 8.43, 9.97], "O15": [1.39, 2.72, 6.97], "O16": [0.16, 9.62, 6.33], "O17": [8.4, 1.33, 8.66], "O18": [10.15, 7.43, 7.9], "O19": [6.67, 2.05, 6.4], "O20": [10.23, 5.59, 9.91], "O21": [7.55, 6.45, 10.49], "O22": [5.57, 5.61, 3.37], "O23": [9.93, 2.51, 2.31], "O24": [7.69, 4.59, 1.11], "O25": [5.06, 8.12, 0.39], "O26": [9.46, 3.15, 10.82], "O27": [7.79, 9.44, 2.19], "O28": [5.07, 5.14, 11.92], "O29": [5.25, 8.93, 8.5], "O30": [4.6, 8.67, 2.99], "O31": [5.09, 5.97, 9.47], "O32": [0.3, 4.28, 4.61], "O33": [3.5, 3.14, 10.13], "O34": [3.05, 5.8, 2.16], "O35": [7.09, 6.81, 7.83], "O36": [1.99, 7.91, 7.73], "O37": [4.65, 6.7, 6.61], "O38": [9.16, 1.73, 5.3], "O39": [0.8, 2.66, 9.71], "O40": [2.32, 9.14, 4.65], "O41": [3.38, 0.27, -0.01], "O42": [0.52, 0.4, 0.07], "O43": [6.07, 10.71, 4.37], "O44": [2.33, 0.14, 8.51], "O45": [4.39, 9.18, 6.18], "O46": [8.46, 4.35, 4.12], "O47": [1.25, 1.35, 3.98], "O48": [6.56, 2.66, 10.96], "O49": [4.16, 3.8, 7.36], "O50": [7.84, 9.45, 6.82], "O51": [10.45, 5.29, 1.55], "O52": [6.58, 4.74, 5.91], "O53": [3.79, 0.43, 2.8], "O54": [4.28, 2.77, 1.44], "O55": [10.21, 10.38, 8.95], "O56": [8.44, 6.71, 2.8], "O57": [9.21, 9.49, 4.53], "O58": [6.89, 4.1, 8.69], "O59": [9.34, 4.28, 7.21], "O60": [1.84, 5.34, 10.55], "O61": [5.78, 0.16, 0.94], "O62": [2.3, 8.64, 1.45], "O63": [1.64, 3.3, 1.23], "Sn64": [4.01, 10.29, 4.56], "Sn65": [5.57, 5.25, 7.63], "Sn66": [2.43, 3.54, 8.43], "Sn67": [6.09, 7.77, 9.91], "Sn68": [9.93, 1.39, 9.9], "Sn69": [8.26, 2.65, 1.21], "Sn70": [8.15, 3.34, 5.93], "Sn71": [9.49, 8.31, 6.16], "Sn72": [0.61, 9.2, 0.56], "Sn73": [0.19, 4.24, 11.27], "Sn74": [0.83, 6.62, 9.08], "Sn75": [0.87, 9.58, 8.2], "Sn76": [7.26, 6.0, 4.41], "Sn77": [6.1, 8.25, 6.81], "Sn78": [6.52, 4.71, 10.6], "Sn79": [9.45, 8.53, 2.76], "Sn80": [2.96, 7.67, 6.04], "Sn81": [4.05, 9.67, 1.27], "Sn82": [3.22, 4.43, 0.62], "Sn83": [4.84, 1.62, 10.95], "Sn84": [10.13, 5.52, 3.56], "Zn85": [8.95, 6.29, 0.67], "Zn86": [6.49, 8.99, 3.42], "Zn87": [2.28, 2.12, 5.45], "Zn88": [10.54, 2.41, 4.13], "Zn89": [4.13, 10.63, 7.94], "Zn90": [0.66, 10.25, 4.46], "Zn91": [6.7, 2.13, 8.45], "Zn92": [7.51, 10.12, 0.45], "Zn93": [5.88, 4.02, 2.28], "Zn94": [1.99, 7.36, 3.0], "Zn95": [-0.34, 0.94, 1.79], "Zn96": [8.82, 5.83, 8.37], "Zn97": [3.6, 5.01, 3.98], "Zn98": [4.89, 2.59, 5.84], "Zn99": [4.8, 6.81, 1.9], "Zn100": [5.79, 1.03, 2.75], "Zn101": [7.88, 0.27, 5.33], "Zn102": [1.96, 1.11, 10.2], "Zn103": [0.22, 4.29, 6.56], "Zn104": [2.72, 2.17, 2.69], "Ga105": [8.22, 10.15, 8.62]}}, "gap_in_hse06_ev": 2.66, "gap_in_r2scan_ev": 1.42, "levels": [{"charges": "+1/0", "above_valence_edge_in_hse06_ev": null, "below_conduction_edge_in_hse06_ev": null, "notes_on_hse06": ["Here there is no value, as a carrier is spread over the cell at charge 0."]}, {"charges": "0/−1", "above_valence_edge_in_hse06_ev": null, "below_conduction_edge_in_hse06_ev": null, "notes_on_hse06": ["Here there is no value, as a carrier is spread over the cell at charge 0."]}, {"charges": "+1/−1", "above_valence_edge_in_hse06_ev": 3.09, "below_conduction_edge_in_hse06_ev": -0.43, "above_valence_edge_in_r2scan_ev": 2.12, "notes_on_hse06": ["Here it lies above the conduction edge, so charge −1 is at best metastable.", "Here a carrier lies mainly on the film's atoms beyond the defect's first neighbours at charge −1, in a trap that the film has anyway or that the defect made."]}], "gained_by_the_glass_itself_in_hse06_ev": 0.42, "gained_by_the_glass_itself_in_r2scan_ev": 0.37, "states_in_hse06": [{"charge": "+1", "unpaired_electrons": 0, "lowest_of_the_charges_tried_at_fermi_levels": "throughout the gap", "formation_energy_in_r2scan_ev": -2.63, "correction_included_in_hse06_ev": 0.12, "bonds_of_the_added_Ga": "O at 1.84, O at 1.87, O at 1.93, O at 1.96, O at 2.31 Å", "unpaired_electrons_tried_in_either_method": [0], "starts": {"HSE06": 1, "r²SCAN": 6}, "largest_force_ev_per_angstrom": 0.03, "relaxed_positions_of_atoms_that_moved_over_0.15_angstrom": {"O1": [8.67, 0.74, 0.67], "O4": [9.18, 6.58, 5.58], "O5": [7.06, 2.54, 2.62], "O7": [7.55, 9.27, 9.88], "O10": [1.59, 5.09, 8.03], "O13": [4.92, 1.27, 8.99], "O15": [1.56, 2.66, 7.0], "O16": [0.07, 9.59, 6.09], "O17": [8.2, 1.31, 8.76], "O18": [9.7, 8.37, 8.03], "O20": [10.1, 5.89, 9.77], "O21": [7.48, 6.62, 10.55], "O23": [10.12, 2.59, 1.97], "O24": [7.92, 4.58, 0.87], "O26": [9.65, 3.09, 10.62], "O27": [7.62, 8.97, 1.93], "O28": [5.18, 5.21, 12.0], "O33": [3.66, 3.38, 10.21], "O35": [7.01, 6.99, 7.94], "O36": [1.64, 7.7, 7.58], "O38": [9.13, 1.72, 5.09], "O39": [1.03, 2.55, 9.6], "O42": [0.48, 0.09, 0.0], "O44": [2.21, -0.16, 8.4], "O46": [8.53, 4.38, 4.27], "O50": [7.7, 9.71, 6.86], "O51": [10.56, 5.29, 1.71], "O52": [6.77, 4.79, 6.08], "O55": [10.27, 10.87, 8.55], "O56": [8.49, 6.63, 2.98], "O57": [8.81, 9.47, 4.36], "O59": [9.68, 3.47, 7.37], "O60": [1.63, 5.23, 10.89], "O63": [1.87, 3.19, 1.38], "Sn66": [2.62, 3.42, 8.49], "Sn68": [10.04, 2.13, 8.87], "Sn69": [8.22, 2.6, 0.99], "Sn71": [9.29, 8.5, 6.01], "Sn72": [0.67, 9.04, 0.59], "Sn73": [0.19, 3.88, 11.8], "Sn74": [1.0, 6.42, 9.36], "Sn75": [0.63, 9.44, 8.05], "Sn76": [7.31, 6.02, 4.56], "Sn84": [10.17, 5.59, 3.7], "Zn85": [9.14, 6.18, 0.53], "Zn88": [10.54, 2.39, 3.94], "Zn90": [0.74, 10.22, 4.32], "Zn91": [6.52, 2.18, 8.45], "Zn95": [-0.5, 0.78, 1.51], "Zn96": [8.72, 6.88, 8.91], "Zn101": [7.73, 0.4, 5.28], "Zn102": [1.79, 0.76, 10.06], "Zn103": [0.46, 4.23, 6.56], "Ga105": [8.45, 10.23, 8.59]}}, {"charge": "0", "unpaired_electrons": 1, "carriers": "some spread over the cell", "bonds_of_the_added_Ga": "O at 1.84, O at 1.88, O at 1.93, O at 1.97, O at 2.25 Å", "atoms_with_most_spin": [{"atom": "Sn74", "spin": 0.06, "from_the_added_atom_angstrom": 5.2, "bonds": "O at 1.96, O at 1.99, O at 2.02, O at 2.04, O at 2.27 Å"}], "other_minima": [{"uncorrected_energy_over_this_in_hse06_ev": 0.07, "unpaired_electrons": 1}], "unpaired_electrons_tried_in_either_method": [1], "starts": {"HSE06": 5, "r²SCAN": 19}, "largest_force_ev_per_angstrom": 0.012, "relaxed_positions_of_atoms_that_moved_over_0.15_angstrom": {"O1": [8.67, 0.73, 0.69], "O4": [9.16, 6.58, 5.59], "O5": [7.07, 2.54, 2.63], "O7": [7.53, 9.28, 9.88], "O10": [1.59, 5.09, 8.01], "O13": [4.93, 1.26, 8.99], "O15": [1.52, 2.64, 7.03], "O16": [0.06, 9.61, 6.09], "O17": [8.19, 1.29, 8.73], "O18": [9.66, 8.4, 8.03], "O20": [10.11, 5.89, 9.76], "O21": [7.49, 6.6, 10.53], "O23": [10.13, 2.59, 1.96], "O24": [7.9, 4.58, 0.89], "O26": [9.6, 3.09, 10.61], "O27": [7.61, 8.95, 1.92], "O28": [5.19, 5.21, 12.0], "O33": [3.67, 3.37, 10.21], "O35": [7.0, 6.99, 7.92], "O36": [1.62, 7.71, 7.58], "O38": [9.12, 1.71, 5.09], "O39": [1.01, 2.58, 9.65], "O42": [0.5, 0.12, 0.03], "O43": [6.01, 10.78, 4.24], "O44": [2.2, -0.13, 8.39], "O46": [8.53, 4.38, 4.26], "O50": [7.67, 9.72, 6.85], "O51": [10.56, 5.27, 1.67], "O52": [6.76, 4.79, 6.07], "O54": [4.42, 2.79, 1.51], "O55": [10.27, 10.88, 8.57], "O56": [8.49, 6.62, 2.98], "O57": [8.8, 9.47, 4.35], "O59": [9.67, 3.48, 7.36], "O60": [1.65, 5.22, 10.88], "O63": [1.88, 3.19, 1.4], "Sn66": [2.6, 3.42, 8.49], "Sn68": [10.02, 2.14, 8.86], "Sn69": [8.23, 2.6, 0.98], "Sn71": [9.27, 8.51, 6.01], "Sn72": [0.66, 9.05, 0.58], "Sn73": [0.21, 3.85, 11.75], "Sn74": [1.02, 6.43, 9.36], "Sn75": [0.62, 9.45, 8.06], "Sn76": [7.32, 6.03, 4.56], "Sn82": [3.32, 4.46, 0.73], "Zn85": [9.17, 6.16, 0.49], "Zn88": [10.54, 2.39, 3.93], "Zn90": [0.72, 10.21, 4.32], "Zn91": [6.52, 2.18, 8.43], "Zn93": [6.04, 4.11, 2.31], "Zn95": [-0.51, 0.78, 1.53], "Zn96": [8.73, 6.85, 8.87], "Zn100": [5.75, 1.19, 2.65], "Zn101": [7.7, 0.41, 5.29], "Zn102": [1.78, 0.78, 10.06], "Zn103": [0.46, 4.24, 6.56], "Ga105": [8.45, 10.21, 8.59]}}, {"charge": "−1", "unpaired_electrons": 0, "carriers": "some trapped elsewhere in the film", "formation_energy_in_r2scan_ev": 1.61, "correction_included_in_hse06_ev": 0.07, "bonds_of_the_added_Ga": "O at 1.81, O at 1.83, O at 1.87, O at 1.98 Å", "trapped_pairs": [{"what": "a pair of electrons", "mainly_on": [{"atom": "Sn68", "share": 0.37, "from_the_added_atom_angstrom": 3.1, "bonds": "O at 2.10, O at 2.16, O at 2.23 Å"}, {"atom": "O17", "share": 0.1, "from_the_added_atom_angstrom": 1.8, "bonds": "Ga at 1.83, Zn at 1.89, Sn at 2.10 Å"}, {"atom": "O59", "share": 0.1, "from_the_added_atom_angstrom": 5.4, "bonds": "Sn at 1.97, Zn at 1.97, Zn at 2.05 Å"}]}], "other_minima": [{"uncorrected_energy_over_this_in_hse06_ev": 0.52, "unpaired_electrons": 0, "carriers": "on or beside the defect"}, {"uncorrected_energy_over_this_in_hse06_ev": 0.82, "unpaired_electrons": 2, "carriers": "some away from the defect"}], "unpaired_electrons_tried_in_either_method": [0, 2], "starts": {"HSE06": 3, "r²SCAN": 34}, "largest_force_ev_per_angstrom": 0.021, "relaxed_positions_of_atoms_that_moved_over_0.15_angstrom": {"O1": [8.71, 0.63, 0.79], "O2": [-0.04, 9.87, 2.54], "O4": [8.96, 6.72, 5.72], "O5": [7.1, 2.52, 2.59], "O9": [6.57, 7.96, 5.04], "O10": [1.67, 5.15, 8.0], "O12": [10.0, 7.96, 0.76], "O13": [4.84, 1.27, 8.94], "O15": [1.54, 2.76, 7.04], "O16": [0.04, 9.72, 6.11], "O17": [8.06, 1.17, 8.79], "O18": [9.78, 8.15, 7.91], "O20": [10.12, 5.85, 9.57], "O21": [7.43, 6.49, 10.62], "O22": [5.72, 5.71, 3.46], "O23": [10.16, 2.57, 1.98], "O24": [7.93, 4.5, 0.89], "O26": [9.64, 2.94, 10.61], "O27": [7.61, 8.88, 1.94], "O28": [5.25, 5.13, 12.07], "O33": [3.85, 3.47, 10.2], "O34": [3.2, 5.84, 2.21], "O35": [7.02, 6.93, 7.93], "O36": [1.67, 7.74, 7.58], "O39": [1.27, 2.66, 9.89], "O42": [0.63, 0.14, 0.16], "O43": [5.99, 10.89, 4.25], "O44": [2.13, -0.14, 8.37], "O50": [7.67, 9.72, 6.91], "O51": [10.52, 5.22, 1.4], "O52": [6.64, 4.86, 5.99], "O55": [10.17, 10.62, 8.82], "O56": [8.5, 6.63, 2.98], "O57": [8.79, 9.49, 4.31], "O59": [9.45, 4.39, 7.1], "O60": [1.73, 5.25, 10.85], "O63": [1.88, 3.33, 1.51], "Sn66": [2.63, 3.47, 8.56], "Sn68": [9.96, 2.06, 8.66], "Sn69": [8.29, 2.52, 0.93], "Sn71": [9.26, 8.64, 6.02], "Sn72": [0.71, 9.04, 0.6], "Sn73": [0.3, 3.74, 11.58], "Sn74": [1.05, 6.43, 9.34], "Sn75": [0.56, 9.39, 8.09], "Sn76": [7.32, 6.17, 4.59], "Sn77": [6.01, 8.35, 6.9], "Sn79": [9.4, 8.42, 2.66], "Sn82": [3.39, 4.44, 0.76], "Sn84": [10.13, 5.41, 3.35], "Zn85": [9.26, 6.23, 0.13], "Zn86": [6.63, 9.19, 3.49], "Zn88": [10.51, 2.37, 3.95], "Zn89": [3.94, 10.6, 7.92], "Zn90": [0.76, 10.22, 4.35], "Zn91": [6.49, 2.15, 8.43], "Zn93": [6.48, 4.31, 2.36], "Zn95": [-0.47, 0.75, 1.61], "Zn96": [8.96, 6.19, 7.94], "Zn97": [3.78, 5.02, 3.99], "Zn99": [4.94, 6.9, 1.96], "Zn100": [5.63, 1.35, 2.63], "Zn101": [7.63, 0.57, 5.38], "Zn102": [1.78, 0.77, 10.05], "Zn103": [0.39, 4.29, 6.54], "Ga105": [8.37, 10.15, 8.71]}}]}